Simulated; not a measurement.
{"formula": "RbKMgCl4", "space_group": "I4mm", "property": "effective masses", "method": {"name": "r²SCAN+rVV10 without spin–orbit coupling or phonons, as the bare bands' conductivity masses, averaged over each edge's carriers at 300 K", "program": "The DFT code and BoltzTraP2 26.3.1", "known_error": "We have no test on bands as narrow as its holes', whose masses depend strongly on the functional, and whose real carriers often hop as small polarons, while in our tests the electrons' masses of 12 semiconductors were 8% off HSE06's."}, "notes": ["A carrier's mass is the harmonic mean over directions.", "The distance to the next band is the least at one k-point, among the states within 0.1 eV of the edge.", "Coordinates of k are in the reciprocal axes of the conventional cell.", "The remaining notes are on the crystal's structure and ground state.", "The gap of a halide in r²SCAN+rVV10 is typically 25 to 35% too narrow, by our tests."], "structure": {"cell": {"a": 4.922, "c": 15.826}, "sites": [["Rb", "2a", 0, 0, 0], ["K", "2a", 0, 0, 0.2849], ["Mg", "2a", 0, 0, 0.643], ["Cl", "2a", 0, 0, 0.484], ["Cl", "2a", 0, 0, 0.8006], ["Cl", "4b", 0, 0.5, 0.1453]], "relaxed_in": "r²SCAN+rVV10", "starting_structure": "a calculated one from the Alexandria database"}, "values": {"electron_mass_mₑ": 0.42, "electron_masses_by_direction_mₑ": {"in the ab plane": 0.41, "along c": 0.45}, "electron_density_of_states_mass_mₑ": 0.42, "effective_density_of_conduction_states_at_300_K_per_cm3": 6.8e+18, "conduction_bottom_at": "Γ", "distance_to_the_next_conduction_band_eV": 0.93, "hole_mass_mₑ": 3.8, "hole_masses_by_direction_mₑ": {"in the ab plane": 5.3, "along c": 2.4}, "hole_density_of_states_mass_mₑ": 5.7, "effective_density_of_valence_states_at_300_K_per_cm3": 3.4e+20, "valence_top_at": "zone-boundary point k = (0.5, 0.5, 0)", "distance_to_the_next_valence_band_eV": 0.0}, "ground_state": {"method": "r²SCAN+rVV10", "program": "dft", "energy_above_hull_meV_per_atom": 11, "magnetic_order": "none"}, "run_times": {"this_property": ["r²SCAN+rVV10 single point with band energies, 2 runs (7 atoms, 75 k-points): 13 s (bands at 38 k-points) and 13 s (bands at 67 k-points) on 4 vCPUs (Intel Xeon).", "r²SCAN+rVV10 single point with band energies, 4 runs (7 atoms, 75 k-points): from 7 s (bands at 200 k-points) to 11 s (bands at 320 k-points) on 16 vCPUs (Intel Xeon), summing to 37 s.", "BoltzTraP2, band interpolation and Boltzmann transport (7 atoms, 5 bands, 450 irreducible k-points): 19 s on 4 vCPUs (Intel Xeon).", "Together these used 13 vCPU-minutes."]}}